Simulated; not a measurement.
{"formula": "FeCo5Ni12", "space_group": "Cmmm", "property": "magnetic ground state among collinear orders", "method": {"name": "r²SCAN", "program": "dft", "known_error": "On metals of V to Ni other than oxides and halides in our tests, it told rightly whether a magnet has a net moment or is an antiferromagnet in 82 of 96, made strong magnets' net moments 14% too large on average, and gave moments to 13 of 22 that have no magnetic order. Its competing phases and elements may have used any of our builds. Put on one zero, their energies agreed within 0.13 meV per atom in nine of ten, but about one magnetic run in fifty ended in another state."}, "notes": ["The moments are spins alone, and a site's is that within a sphere whose radius is about 0.4 of its atom's shortest bond.", "A label such as Co1 counts that element's sites, in the structure's order.", "Moments that are too large can reverse the polarisation's sign, as they do in iron.", "r²SCAN puts the magnetic metals Cr, Fe and Co too low in energy beside many of their compounds, so one that has been made can seem unstable, most of all where that element is among its competing phases.", "In our tests r²SCAN made most magnetic metals' net moments too large, a few by over half. A weak moment can be several times too large, and even a large one may not be real."], "caution": "Some of these results are doubtful; see the notes after them.", "values": {"magnetic_order": "ferromagnetic", "kind_of_order_is_decided_in_this_method": true, "net_moment_μB_per_formula_unit": 20.43, "magnetisation_T": 1.25, "site_moments_μB": {"Fe": 3.05, "Co1": 1.99, "Co2": 2.03, "Co3": 1.95, "Ni1": 0.75, "Ni2": 0.74, "Ni3": 0.75, "Ni4": 0.75}, "spin_polarisation_at_fermi_level_percent": -66, "list_of_orders": [{"order": "parallel spins", "energy_meV_per_magnetic_atom": 0}, {"order": "spins opposed in none of the Co2–Co3 pairs at 2.43 Å, none of the Co1–Co2 pairs at 2.45 Å, none of the Co3–Fe pairs at 2.49 Å and half of the Co3–Co3 pairs at 5.54 Å", "energy_meV_per_magnetic_atom": 28}, {"order": "spins opposed in none of the Co2–Co3 pairs at 2.43 Å, none of the Co1–Co2 pairs at 2.45 Å, none of the Co3–Fe pairs at 2.49 Å and all of the Co3–Co3 pairs at 5.54 Å", "energy_meV_per_magnetic_atom": 59}, {"order": "Co opposed to Fe (spins opposed in none of the Co2–Co3 pairs at 2.43 Å, none of the Co1–Co2 pairs at 2.45 Å, all of the Co3–Fe pairs at 2.49 Å and none of the Co3–Co3 pairs at 5.54 Å)", "energy_meV_per_magnetic_atom": 73}, {"order": "spins opposed in all of the Co2–Co3 pairs at 2.43 Å, none of the Co1–Co2 pairs at 2.45 Å, none of the Co3–Fe pairs at 2.49 Å and all of the Co3–Co3 pairs at 5.54 Å", "energy_meV_per_magnetic_atom": 99}]}, "structure": {"cell": {"a": 10.448, "b": 10.566, "c": 3.464}, "sites": [["Fe", "2a", 0, 0, 0], ["Co", "2c", 0.5, 0, 0.5], ["Co", "4g", 0.3338, 0, 0], ["Co", "4h", 0.1706, 0, 0.5], ["Ni", "4i", 0, 0.3337, 0], ["Ni", "4j", 0, 0.1661, 0.5], ["Ni", "8p", 0.1672, 0.1663, 0], ["Ni", "8q", 0.1661, 0.3334, 0.5]], "relaxed_in": "r²SCAN", "starting_structure": "a calculated one from the Alexandria database"}, "ground_state": {"method": "r²SCAN", "program": "dft", "energy_above_hull_meV_per_atom": 16}, "notes_on_the_results": {"notes": ["By their coarse meshes of k-points, the list's energies can be several meV off.", "The polarisation is averaged over about 0.1 eV, and is negative since it favours the minority spin.", "This is the lowest state found from 31 collinear starts. The list's distances and energies, per Fe or Co or Ni atom, are from rougher runs with fewer k-points, on the structure relaxed from parallel spins. With the two compared states relaxed and with the full k-points, the best other state of short period (spins opposed in none of the Co2–Co3 pairs at 2.43 Å, none of Co1–Co2 at 2.45 Å, none of Co3–Fe at 2.49 Å and all of Co3–Co3 at 5.54 Å) lies 57 meV per Fe or Co or Ni atom higher. An order that turns over less often, as with two layers up and two down, or unevenly, as with one spin in four, lies closer to parallel spins, at +28 meV per Fe or Co or Ni atom in the rougher runs, but isn't counted as the best other state. The list leaves out further states, from +60 up."]}}